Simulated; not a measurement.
{"formula": "InIr4Se8", "space_group": "F-43m", "property": "electric field gradients and quadrupole couplings", "method": {"name": "r²SCAN", "program": "dft", "known_error": "These runs use's own PAW data, which differ from the ground state's."}, "notes": ["The gradients are for atoms at rest. Vzz is the tensor's principal value of largest size. A coupling is the size of eQVzz/h, for the isotope's tabulated quadrupole moment Q (Stone, IAEA, INDC(NDS)-0833, 2021). A site's number counts its element's sites in the structure's order.", "Spin–orbit coupling is left out, which can move the gradients at and beside In and Ir. In our tests it moved some heavy elements' by next to nothing, and Bi's in Bi₂Se₃ by over half."], "caution": "Some of these results are doubtful; see the notes after them.", "values": {"sites": {"In": {"Vzz_1e21_V_per_m2": 0.0}, "Ir": {"Vzz_1e21_V_per_m2": -9.27, "asymmetry": 0.0, "Vzz_axis": "along ⟨111⟩", "isotope": "191Ir", "quadrupole_coupling_size_MHz": 183, "highest_NQR_line_MHz": 91.4}, "Se1": {"Vzz_1e21_V_per_m2": 9.27, "asymmetry": 0.0}, "Se2": {"Vzz_1e21_V_per_m2": -12.3, "asymmetry": 0.0}}}, "structure": {"cell": {"a": 10.631}, "sites": [["In", "4a", 0, 0, 0], ["Ir", "16e", 0.3788, 0.3788, 0.3788], ["Se", "16e", 0.1422, 0.1422, 0.1422], ["Se", "16e", 0.6112, 0.6112, 0.6112]], "relaxed_in": "r²SCAN", "starting_structure": "a calculated one from the Alexandria database"}, "ground_state": {"method": "r²SCAN", "program": "dft", "energy_above_hull_meV_per_atom": 35, "magnetic_order": "none"}, "notes_on_the_results": {"notes": ["Among the atoms of Ir, Vzz lies along 4 different directions.", "By Löwdin's projections in the DFT code, Ir's d orbitals hold 7.91 electrons, and dxy + dx²−y² − (dxz + dyz)/2 − dz² is +0.01, with z along the axis of Vzz. These counts move charge from anions to cations, so they compare only between sites with like neighbours, and to about 0.03 electron. A positive imbalance makes Vzz more positive, but uneven p orbitals, which aren't counted, often outweigh it.", "The gradient at Ir is less sure than the known error says.", "At Se1 and Se2, a coarser mesh of k-points may change the gradient by up to a quarter, or by 0.04 × 10²¹ V/m² where it is small.", "The remaining notes are on the crystal's structure and ground state.", "The ground state's Fermi level lies about 0.1 eV below a gap of about 0.7 eV, with 1 hole between them for every 13 atoms."]}, "run_times": {"this_property": ["r²SCAN single point with electric field gradients (13 atoms, 9×9×9 k-mesh): 73 s on 4 vCPUs (Intel Xeon).", "r²SCAN single point with electric field gradients on a coarser k-mesh as a check (13 atoms, 7×7×7 k-mesh): 45 s on 4 vCPUs (Intel Xeon).", "r²SCAN single point (13 atoms, 7×7×7 k-mesh): 41 s on 4 vCPUs (Intel Xeon).", "Together these used 11 vCPU-minutes."]}}